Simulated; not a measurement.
{"formula": "Cs2IBr", "space_group": "R-3m", "property": "spin–orbit splittings at the band edges", "method": {"name": "r²SCAN with spin–orbit coupling", "program": "dft", "known_error": "In our tests on 11 semiconductors with no atom heavier than tellurium, r²SCAN's split-off energies were typically 5% under the measured ones (in Carrier and Wei, arXiv:cond-mat/0403409), while its gaps are usually too narrow, and its spin splittings have had only one test against measurement (Sakano et al., arXiv:1205.3005)."}, "notes": ["The bands, and so the gap, were made self-consistent with spin–orbit coupling, with no atom moved.", "The crystal has an inversion, which with time reversal keeps every level twofold, so no band's spins are split.", "The remaining notes are on the crystal's structure and ground state.", "The gap of a halide in r²SCAN+rVV10 is typically 25 to 35% too narrow, by our tests.", "With spin–orbit coupling a gap in r²SCAN+rVV10 is usually too narrow, so it needn't be nearer the real one than the gap without."], "values": {"r²SCAN_gap_without_the_coupling_eV": 4.56, "r²SCAN_gap_with_the_coupling_eV": 4.26, "valence_top_at": "Γ", "conduction_bottom_at": "Γ", "valence_spin_splitting_meV": 0, "valence_spin_splitting_coefficient_α_eV_Å": 0, "conduction_spin_splitting_meV": 0, "conduction_spin_splitting_coefficient_α_eV_Å": 0}, "structure": {"cell": {"a": 5.262, "c": 25.794}, "sites": [["Cs", "6c", 0, 0, 0.244], ["I", "3a", 0, 0, 0], ["Br", "3b", 0, 0, 0.5]], "relaxed_in": "r²SCAN+rVV10", "starting_structure": "a calculated one from the Alexandria database"}, "ground_state": {"method": "r²SCAN+rVV10", "program": "dft", "energy_above_hull_meV_per_atom": 45, "magnetic_order": "none"}, "notes_on_the_results": {"notes": ["Without the coupling, the valence edge at Γ has three levels within 169 meV. With it, the second pair of levels there lies 132 meV lower than the first, and the third 932 meV lower. The closest fit to one threefold level has a split-off energy of 855 meV. That doesn't count as a value, since without the coupling another level lies 737 meV lower, and the coupling here may be strong enough to mingle the two.", "Without the coupling, the conduction edge isn't a threefold level that lies clear of the other bands, so it gets no split-off energy."]}, "run_times": {"this_property": ["r²SCAN single point, 2 runs (4 atoms): 6 s (49 k-points) and 8 s (196 k-points) on 4 vCPUs (Intel Xeon).", "r²SCAN single point with band energies, 2 runs (4 atoms, 49 k-points): 7 s (bands at 3 k-points) and 14 s (bands at 35 k-points) on 4 vCPUs (Intel Xeon).", "r²SCAN+SOC single point with band energies (4 atoms, 49 k-points, with a search for the band edges over many further k-points): 7 s on 16 vCPUs (Intel Xeon).", "Together these used 4.2 vCPU-minutes."]}}